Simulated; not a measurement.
{"material": "amorphous Ge₃₂Se₃₉Te₂₉", "nominal_atomic_percent": {"Ge": 32.0, "Se": 39.0, "Te": 29.0}, "how_its_cells_were_made": "A learned potential (a NEP) cooled 6 melts of about 100 atoms (starting temperature 1200 K) at 0.7 K/ps, under 0.3 GPa, and another, PET-MAD, annealed them. VASP, in r²SCAN+rVV10 without spin, then relaxed each glass's atoms and volume at 0 K. The melts were cooled under a load, which was chosen to bring six trial glasses near their measured densities. So fast a quench leaves more disorder than a real glass has, and the composition may really crystallise or unmix.", "cell": "Number 6 of 6. One cell's values scatter about the glass's.", "atoms_in_the_cell": {"Ge": 32, "Se": 39, "Te": 29}, "structure": {"method": "A learned potential's quench, last relaxed in r²SCAN+rVV10 by our DFT code.", "cubic_cell_side_angstrom": 14.861, "positions_angstrom": {"Ge": [[14.17, 11.15, 3.55], [5.43, 13.93, 5.7], [4.78, 4.38, 11.01], [6.89, 11.93, 12.59], [8.1, 4.89, 12.44], [0.07, 3.62, 0.24], [2.91, 5.84, 14.11], [13.32, 10.97, 7.04], [8.86, 8.76, 13.32], [13.56, 1.04, 12.86], [9.11, 12.94, 4.77], [3.06, 11.72, 11.72], [10.49, 2.72, 8.24], [12.95, 7.12, 8.63], [11.87, 1.7, 1.25], [7.93, 9.53, 5.34], [1.17, 9.6, 10.08], [7.42, 6.46, 0.78], [2.76, 6.54, 8.47], [0.25, 11.37, 14.39], [11.75, 4.6, 12.96], [11.71, 14.44, 7.13], [4.4, 0.65, 10.61], [0.07, 14.42, 2.18], [9.27, 4.0, 2.76], [1.38, 14.31, 10.98], [12.51, 9.28, 13.66], [6.08, 7.74, 7.82], [13.53, 9.83, 10.73], [2.68, 12.92, 3.44], [8.8, 6.65, 7.37], [0.44, 8.11, 5.87]], "Se": [[2.44, 6.81, 6.11], [5.71, 1.36, 8.51], [11.74, 0.23, 14.22], [12.74, 11.34, 12.48], [0.51, 12.97, 4.57], [5.67, 9.11, 5.95], [6.82, 8.41, 14.44], [8.11, 8.43, 8.82], [12.61, 7.84, 11.78], [12.52, 3.92, 0.54], [4.32, 8.11, 9.33], [4.64, 2.48, 12.33], [13.7, 13.19, 7.73], [8.8, 10.63, 11.88], [7.06, 4.64, 10.35], [0.69, 10.08, 7.19], [4.19, 12.01, 5.03], [2.64, 13.7, 12.97], [6.69, 5.55, 7.08], [7.27, 14.39, 4.25], [9.55, 1.82, 1.78], [9.74, 3.18, 12.74], [13.88, 14.22, 11.23], [13.21, 3.03, 11.67], [13.33, 1.28, 3.03], [12.32, 10.55, 4.96], [1.95, 12.37, 9.68], [10.54, 9.15, 0.13], [1.9, 9.83, 12.57], [8.79, 11.41, 6.58], [13.37, 6.82, 6.25], [14.36, 9.02, 0.17], [9.49, 7.67, 5.33], [4.21, 6.38, 12.19], [6.46, 12.0, 0.08], [5.26, 10.95, 11.2], [9.45, 6.85, 12.06], [2.06, 1.41, 9.97], [11.11, 14.24, 4.81]], "Te": [[6.72, 3.82, 3.37], [0.67, 6.84, 9.94], [3.59, 4.01, 0.99], [6.59, 4.28, 14.5], [3.29, 8.22, 0.35], [9.67, 1.25, 10.25], [7.3, 10.19, 2.92], [9.94, 6.14, 1.39], [6.45, 6.63, 3.24], [8.81, 2.66, 6.26], [0.65, 5.12, 13.08], [3.99, 1.23, 5.67], [9.38, 14.16, 8.3], [12.84, 1.89, 7.45], [2.61, 11.57, 1.28], [9.67, 11.56, 2.6], [13.12, 12.34, 1.49], [10.59, 5.33, 8.83], [11.74, 9.83, 8.74], [8.55, 13.5, 0.06], [7.48, 14.45, 12.43], [3.67, 7.65, 2.96], [10.64, 4.26, 4.94], [3.64, 4.12, 8.63], [0.54, 8.77, 3.33], [5.89, 13.69, 8.25], [1.23, 4.43, 2.37], [0.74, 1.17, 14.48], [3.12, 0.59, 3.07]]}}, "density": {"method": "The volume that VASP's r²SCAN+rVV10 gave after the learned potential's quench.", "known_error": "It was about 4% under the measured density in 32 chalcogenide glasses and films.", "g_per_cm3": 4.61}, "thermal_conductivity": {"method": "Calculated by the harmonic theory of Allen and Feldman, in r²SCAN+rVV10 without spin, by our plane-wave PAW DFT code. That relaxed the cell's atoms again at its volume, to 0.003 eV/Å, and found its force constants by perturbation theory, at 300 eV and Γ. They were interpolated to 4×4×4 wavevectors, with the long-ranged forces of the Born charges. A mode's diffusivity sums its couplings to the others by the heat flux, and we gave that sum's delta function a Gaussian's standard deviation of 0.35 meV, which is four spacings of the lower half of the modes. The modes have Bose–Einstein statistics, and the structure is frozen at every temperature. Anharmonicity, the long free paths of sound waves, any electrons' heat and a film's interfaces are left out.", "known_error": "It usually reads low, and it failed its check on changes. For about 35 chalcogenide glasses and films at room temperature, it gave a median of about 0.75 of the measured value, and 0.6 to 1.15 for eight in ten. Most bulk selenides read about 0.7, as did Ge₂Sb₂Te₅, the best-measured film, while one laboratory's films and two Te-rich glasses mostly read high. It followed the changes among bulk Ge–Ga–Se glasses, but among like tellurides it did worse than assuming none. Other temperatures are unchecked, and many such glasses soften or crystallise below 600 K.", "at_300_k_w_per_m_k": 0.139, "along_x_y_and_z_at_300_k_w_per_m_k": [0.149, 0.135, 0.135], "by_temperature_w_per_m_k": {"100 K": 0.127, "150 K": 0.134, "200 K": 0.137, "250 K": 0.139, "300 K": 0.139, "400 K": 0.14, "500 K": 0.141, "600 K": 0.141}}, "dielectric_response": {"method": "Perturbation theory in r²SCAN+rVV10 by our DFT code, on one shifted k-point, with the ions' part from the harmonic modes at Γ. One soft mode can dominate that part in a cell.", "known_error": "These weren't checked against measurements, and defect levels in a quenched cell's gap can inflate them. In 99 chalcogenide cells the electronic constant was a median 6% above that of a method in VASP, and the static one 9%. In this cell, the program warned that the k-points may be too few for this response.", "electronic_dielectric_constant": 9.39, "static_dielectric_constant": 16.3, "mean_born_charges_e": {"Ge": 2.38, "Se": -1.59, "Te": -0.49}}, "run_times": ["r²SCAN+rVV10 relaxation, perturbation theory with a field and Allen–Feldman sums in our DFT code (100 atoms): 2,536 s on 16 vCPUs (AMD EPYC)."]}